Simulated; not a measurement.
{"formula": "Ba5Bi2O10", "space_group": "Cc", "property": "point defect", "of": {"defect": "Ba on Bi's site", "site": ["Bi", "4a", 0.0241, 0.3473, 0.7042]}, "method": {"name": "r²SCAN supercell at one k-point, searched from several starting structures in PBEsol, corrected for its size, and set against HSE06's band edges", "program": "VASP 6.6.1, with our DFT code for the band edges and the permittivity, and pydefect 0.10.1 for the correction"}, "notes": ["This Ba has no valence electron left to give once the defect's charge is −3, so at −1 and +1 the further holes are on the host's atoms. Only the nearest neighbours are listed, so longer bonds may be left out.", "The remaining notes are on the crystal's structure and ground state.", "The gap in r²SCAN is typically 20 to 30% too narrow, by our tests."], "caution": "Some of these results are doubtful; see the notes after them.", "structure": {"cell": {"a": 6.254, "b": 10.869, "c": 18.474, "beta": 88.55}, "sites": [["Ba", "4a", 0, 0.0088, 0], ["Ba", "4a", 0.0223, 0.0145, 0.7442], ["Ba", "4a", 0.0226, 0.3175, 0.8951], ["Ba", "4a", 0.0475, 0.3409, 0.3507], ["Ba", "4a", 0.505, 0.1685, 0.6235], ["Bi", "4a", 0.0241, 0.3473, 0.7042], ["Bi", "4a", 0.4951, 0.1716, 0.0416], ["O", "4a", 0.0899, 0.4811, 0.2439], ["O", "4a", 0.182, 0.2136, 0.4779], ["O", "4a", 0.2532, 0.3829, 0.6112], ["O", "4a", 0.2119, 0.2353, 0.0032], ["O", "4a", 0.2562, 0.2541, 0.7586], ["O", "4a", 0.2699, 0.1843, 0.2745], ["O", "4a", 0.3157, 0.067, 0.1256], ["O", "4a", 0.4463, 0.4184, 0.3729], ["O", "4a", 0.5182, 0.0174, 0.9781], ["O", "4a", 0.4655, 0.3077, 0.132]], "relaxed_in": "r²SCAN", "starting_structure": "a guess, made by putting other elements into another crystal's structure, and relaxing or resizing it with learned potentials"}, "values": {"stable_charges": null, "transition_levels": null}, "ground_state": {"method": "r²SCAN", "program": "our DFT code", "energy_above_hull_meV_per_atom": 5, "magnetic_order": "none"}, "notes_on_the_results": {"notes": ["Charges from +3 to −3 were calculated, in a supercell of 102 atoms whose images lie 10.8 Å apart. There, at one mean-value k-point, away from Γ, VASP relaxed 32 defect structures with PBEsol, and then, with r²SCAN, the best at each charge that the defect held. A relaxation stops, often at its first step in the second functional, once it is predicted to gain under 4 meV more in the first or 8 meV in the second, and that gain is counted. One that runs out of steps may have up to 50 meV left. The size correction (after Kumagai and Oba) uses a static permittivity of 18 to 23 by axis. Of two sites it is on the one that is lowest at a charge of −3, by 0.03 eV in PBEsol. Its other charges were started only there, and on another site its levels may differ.", "The band edges are HSE06's, by our DFT code, 2.8 eV apart. Aligned by the mean electrostatic potential, HSE06's valence-band top lies 0.71 eV below r²SCAN's, and its conduction-band bottom 0.28 eV above r²SCAN's, whose gap is 1.80 eV with the supercell's settings. These values leave out spin–orbit coupling, which widens the ground state's gap by 0.02 eV. Unless it is said below, a deep level stays put while those edges move, so its depth changes by that edge's shift.", "The defect's levels aren't settled, since at a charge of +3 a run didn't finish or didn't settle.", "The study goes on without counting those runs of the defect, so none of the numbers below is settled. That leaves no calculated state at a charge of +3, though one there may be stable. It may lie far lower, so any formation energy below may be far too high, and any charge beyond those that were calculated is a guess. As the Fermi level rises through the gap, the defect's charge goes from +2 to +1, then −1, then −3. (+2/+1) lies 0.82 eV above the valence-band top and 1.97 eV below the conduction-band bottom. (+1/−1) isn't settled: at a charge of 0, not every starting structure settled in the search for a distortion that traps its electron. Whatever that state's energy, the charges +1 and −1 cross 1.76 eV above the valence-band top and 1.03 eV below the conduction-band bottom, so the donor level is at least that deep. The charge of −1 may not be stable at all, since the state at a charge of 0 may lie lower. (−1/−3) lies 2.00 eV above the valence-band top and 0.79 eV below the conduction-band bottom. It takes more than one electron at once (negative U), and there the charge −2 lies 0.48 eV higher.", "At a charge of −3, it has 6 O at 2.47 to 2.90 Å, where Bi had 6 O at 2.05 to 2.24 Å, and lies 0.6 Å off the site, and one O atom has moved 1.3 Å away from the defect's site. At a charge of −1, it has 6 O at 2.50 to 2.74 Å, where Bi had 6 O at 2.05 to 2.24 Å, and lies 0.5 Å off the site, and 2 O atoms have moved 1.9 to 2.3 Å off their sites, and two O have formed a bond of 1.48 Å. At a charge of +1, it has 7 O at 2.58 to 3.05 Å, where Bi had 6 O at 2.05 to 2.24 Å, and lies 0.6 Å off the site, and 2 O atoms have moved 2.1 to 2.5 Å off their sites, and two O have formed a bond of 1.48 Å. At a charge of +2, with one unpaired electron and 75% of the atoms' spin on four O, it has 7 O at 2.42 to 2.81 Å, where Bi had 6 O at 2.05 to 2.24 Å, and lies 0.4 Å off the site, and 3 O atoms have moved 1.4 to 1.6 Å off their sites, and two O have formed a bond of 1.45 Å.", "Formation energy, not settled: 1.73 eV with the Fermi level in mid-gap (−0.48 eV at the valence-band top and −0.52 eV at the conduction-band bottom), with chemical potentials, counted from the elements at 0 K, of −4.49 eV for Ba and −2.54 eV for Bi, in equilibrium with solid BaO from the Materials Project, solid Ba₄Bi₂O₉ (structure by analogy) and solid Ba₂BiO₄ (structure by analogy). By these energies the crystal can't form from O₂ at 1000 K and 1 bar (−1.10 eV for O), so, of the growths that its competing phases allow, the one that needs the least of that gas is taken, whether or not it is the best. Where the energy is below zero, the defect would form until it had moved the Fermi level. These energies put the crystal 5 meV per atom above its competing phases of other formulas, which is within the functional's error, so it is taken as level with them, which narrows the chemical potentials' range or fixes them.", "At a charge of −3 the defect can capture a hole from the valence-band top, which frees 1.52 eV. Its luminescence isn't settled, since its levels aren't, so these numbers are only for information. The atoms then move, by 4.4 amu^½ Å in mass-weighted distance, and give 0.46 eV to phonons, so the emission peaks at 1.06 eV. Of that relaxation, 0.20 eV is the correction for the cell's size, mostly for the ions' polarisation beyond it. The motion and its forces are only those within the cell. By the forces that set off that motion, the phonons' mean energy is 26 meV, and so the Huang–Rhys factor is 18. That makes the band 0.25 eV wide at half its height in the cold, and 0.38 eV at 300 K. The two states' parabolas cross 0.61 eV up, which is the classical barrier to capture without light. Any error in HSE06's gap passes into these energies. This capture is at the level (−2/−3), 1.52 eV above the valence-band top and 1.27 eV below the conduction-band bottom. That isn't among the levels above, since the state at a charge of −2 misses being stable by 0.48 eV where it comes nearest. In that state, with one unpaired electron and 69% of the atoms' spin on two O, it has 6 O at 2.44 to 2.86 Å, where Bi had 6 O at 2.05 to 2.24 Å, and lies 0.5 Å off the site, and one O atom has moved 1.3 Å away from the defect's site.", "At a charge of +3 at least one starting structure didn't settle, or rearranged the whole cell, and is left out. Not every starting structure settled in the search for a distortion that traps an electron at a charge of +1, so a lower state at a charge of 0 may have been missed.", "These further numbers aren't settled. A state at a charge of 0 isn't counted, since a carrier might trap itself more deeply. If it is counted, then by r²SCAN's own states, at +2, +1, 0, −1, −2 and −3, the metastable (+1/0) lies 0.51 eV below the conduction-band bottom. At a charge of 0 the search for a trapped electron found one that is bound by 0.30 eV, but only 22% of it lies on its leading atom. The distortion that traps the electron costs 1.02 eV, so that its light would peak at 1.47 eV.", "The remaining notes are on the crystal's structure and ground state.", "The crystal's relaxation moved far from the starting structure."], "on_the_method": {"known_error": "This sort of defect wasn't checked systematically, but donors' levels deeper than 0.1 eV were 0.4 eV from measured ones on average, and anion vacancies' 0.6 eV; formation energies were 0.5 eV off for Schottky and Frenkel pairs, nearly all in halides, and a like calculation of neutral oxygen vacancies was 0.8 eV off."}}, "run_times": {"this_property": ["Our DFT code, r²SCAN single point (34 atoms, 16 k-points): 43 s on 4 vCPUs (Intel Xeon).", "Our DFT code, HSE06 single point with band energies (34 atoms, 16 k-points, bands at 1 k-point): 4.3 min on 32 vCPUs (Intel Xeon).", "Our DFT code, r²SCAN single point with band energies (34 atoms, 30 k-points, bands at 4 k-points): 26 s on 16 vCPUs (Intel Xeon).", "Our DFT code, r²SCAN DFPT Γ-point phonons, permittivity and Born charges with their ground state (34 atoms, 30 k-points, further k-points of its own for the field's response): 3.1 min on 16 vCPUs (AMD EPYC).", "pydefect, finite-size charge corrections, 41 runs: 2 to 5 s each on 4 vCPUs, summing to 1.9 min.", "Its runs, timed or not, include those on the perfect crystal, and any on an element, but not those behind its hull of competing phases."]}}